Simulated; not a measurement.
{"formula": "Nb2(PO4)3", "space_group": "Pbcn", "property": "orbital make-up of the electronic states", "method": {"name": "r²SCAN, with Löwdin's projections of the states", "program": "our DFT code", "known_error": "In our tests on 61 crystals, our DFT code and VASP agreed within 0.05 eV on a centre and 1 point on a share nine times in ten, but another choice of orbitals often changes a share by 10 to 60% of itself, and typically moves a centre by 0.1 eV, or by 0.3 for an early metal's d and 0.7 for a metal's p."}, "notes": ["Our DFT code projects the states on free atoms' orbitals, made orthogonal by Löwdin's method, and our own script averages over energy, so counts and shares are approximate.", "A shell's centre is the mean energy of the middle 80% of its filled states, over all its element's atoms, and its marks are the means around their 10% and 90% points. Its count includes its share of the bonds, so a formally empty shell has one too.", "Energies are from the Fermi level, and states are counted down to −12 eV. A shell may have gaps between its marks, so its centre is a mean and needn't be a level. Weight in a distant band can pull a mark far out, and the centre too.", "Densities of states are of both spins, and are converged to about 5%, except beside narrow peaks and in dips. Those at the Fermi level are averaged over about 0.1 eV, so beside a steep edge they take in its tail.", "The rest of the states lies in shells that aren't named, such as most elements' outer s, or in no orbital, as between the atoms. Most metals' empty p shells aren't projected on, so their neighbours' counts and shares take in part of that weight.", "The remaining notes are on the crystal's structure and ground state.", "Without a U, r²SCAN can turn an insulating oxide or halide with moments into a metal.", "r²SCAN can give a metal moments that are too large, or that the real one lacks, and can choose the wrong order."], "caution": "Some of these results are doubtful; see the notes after them.", "values": {"filled_shells": {"Nb 4d": {"electrons_per_atom": 2.5, "centre_eV": -6.78, "lower_mark_eV": -10.4, "upper_mark_eV": -1.0}, "P 3p": {"electrons_per_atom": 1.0, "centre_eV": -8.74, "lower_mark_eV": -10.2, "upper_mark_eV": -5.7}, "O 2p": {"electrons_per_atom": 4.8, "centre_eV": -6.36, "lower_mark_eV": -9.7, "upper_mark_eV": -4.1}}, "states_at_the_fermi_level_per_eV_per_atom": 0.18, "mean_states_per_eV_per_atom_in_ranges_from_the_fermi_level": {"−1.5 to 0 eV": 0.039, "−0.3 to 0 eV": 0.2, "0 to 0.3 eV": 0.24, "0 to 1.5 eV": 0.43}, "shares_at_the_fermi_level_percent": {"Nb 4d": 71, "O 2p": 18, "P 3p": 5, "the rest": 6}, "states_at_the_fermi_level_per_eV_per_atom_of_its_element": {"Nb 4d": 1.05, "P 3p": 0.045, "O 2p": 0.046}}, "structure": {"cell": {"a": 12.115, "b": 8.802, "c": 8.875}, "sites": [["Nb", "8d", 0.1186, 0.2474, 0.0356], ["P", "4c", 0, 0.9702, 0.25], ["P", "8d", 0.1445, 0.3955, 0.3837], ["O", "8d", 0.0327, 0.3266, 0.4252], ["O", "8d", 0.0616, 0.1317, 0.8606], ["O", "8d", 0.0845, 0.0703, 0.169], ["O", "8d", 0.1434, 0.4335, 0.9076], ["O", "8d", 0.1716, 0.3615, 0.2189], ["O", "8d", 0.2324, 0.3236, 0.487]], "relaxed_in": "r²SCAN", "starting_structure": "a calculated one from the Materials Project"}, "ground_state": {"method": "r²SCAN", "program": "our DFT code", "energy_above_hull_meV_per_atom": 0, "magnetic_order": "ferromagnetic", "kind_of_order_is_decided_in_this_method": false}, "notes_on_the_results": {"notes": ["What a shell has below the lowest energy that is counted, as in the 2s bands of N, O and F, is left out, so its count can be short. That limit may run through a band here, so the marks and centres of P 3p may depend on it.", "Within 1.5 eV of the Fermi level the density of states, per eV and atom and averaged over about 0.1 eV, is highest (0.74) at +0.65 eV. It stays above half of that from +0.33 to +1.03 eV. Unaveraged, it is under 0.002, as in a gap or a very light band, from about −3.63 to −0.28 eV.", "The remaining notes are on the crystal's structure and ground state.", "The crystal's relaxation began in space group P2_1/c with 68 atoms in the primitive cell, and ended within 0.03 Å of the higher symmetry of space group Pbcn.", "The magnetic order is undecided, since the lowest states are too close to rank with confidence.", "The ground state's Fermi level lies about 0.3 eV above a gap of about 3.4 eV, with 4 electrons between them for every 68 atoms."]}, "run_times": {"this_property": ["Our DFT code, r²SCAN single point with density of states (68 atoms, 48 k-points, 384-point k-mesh for the density of states, spin-polarised): 14 min on 16 vCPUs (AMD EPYC)."]}}